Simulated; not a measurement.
{"formula": "PbBr2", "space_group": "Pnma", "property": "shifts of the vibrations at Γ with pressure", "method": {"name": "harmonic modes at Γ, from force constants by displacements in r²SCAN+rVV10, in cells with 2% less and more volume, with the shape and atoms relaxed", "program": "The DFT code, with our own scripts for the modes and their slopes", "known_error": "In our tests on 14 insulators without moments, half of 62 measured slopes, all under 10 cm⁻¹ per GPa, were met within 0.4, and nine in ten within 1.1."}, "notes": ["A Grüneisen parameter is −d ln ν/d ln V, and a slope is that times the frequency over the bulk modulus, both at zero pressure and 0 K.", "Under 50 cm⁻¹ neither a Grüneisen parameter nor a slope counts as a value, since a small error in the forces can change them much.", "In our tests, two codes' Grüneisen parameters differed by up to 0.15 for lines above 170 cm⁻¹, and mostly by up to 0.4 for those from 90 to 150, and none under 90 was compared. For a line near 90 cm⁻¹ that pressure softens fast, they were −5.9 and −4.4.", "Polar modes are taken at their transverse frequencies.", "The vibrations are calculated without spin–orbit coupling, which can shift them with such heavy atoms.", "The remaining notes are on the crystal's structure and ground state.", "Without spin–orbit coupling, the gap in r²SCAN+rVV10 of a halide of Tl or Pb is typically about 10% too narrow.", "With spin–orbit coupling a gap in r²SCAN+rVV10 is usually too narrow, so it needn't be nearer the real one than the gap without."], "structure": {"cell": {"a": 8.004, "b": 4.725, "c": 9.58}, "sites": [["Pb", "4c", 0.2344, 0.25, 0.0895], ["Br", "4c", 0.0172, 0.25, 0.8384], ["Br", "4c", 0.1419, 0.25, 0.4206]], "relaxed_in": "r²SCAN+rVV10", "starting_structure": "a measured one from the Crystallography Open Database"}, "values": {"highest_mode_slope_cm-1_per_GPa": 2.0, "highest_mode_gruneisen_parameter": 0.4, "least_gruneisen_parameter_of_modes_from_50_cm-1": 0.2, "modes": [{"frequency_cm-1": 21, "symmetry": "B1u", "allowed_in": "infrared", "gruneisen_parameter": null, "slope_cm-1_per_GPa": null, "kinetic_energy_and_motion": "Pb 57%, Br 43%"}, {"frequency_cm-1": 25, "symmetry": "Au", "allowed_in": "neither Raman nor infrared", "gruneisen_parameter": null, "slope_cm-1_per_GPa": null, "kinetic_energy_and_motion": "Pb 87%"}, {"frequency_cm-1": 27, "symmetry": "B1g", "allowed_in": "Raman", "gruneisen_parameter": null, "slope_cm-1_per_GPa": null, "kinetic_energy_and_motion": "Pb 97%"}, {"frequency_cm-1": 33, "symmetry": "B3g", "allowed_in": "Raman", "gruneisen_parameter": null, "slope_cm-1_per_GPa": null, "kinetic_energy_and_motion": "Pb 96%"}, {"frequency_cm-1": 39, "symmetry": "Ag", "allowed_in": "Raman", "gruneisen_parameter": null, "slope_cm-1_per_GPa": null, "kinetic_energy_and_motion": "Pb 86%"}, {"frequency_cm-1": 41, "symmetry": "B3u", "allowed_in": "infrared", "gruneisen_parameter": null, "slope_cm-1_per_GPa": null, "kinetic_energy_and_motion": "Br 51%, Pb 49%"}, {"frequency_cm-1": 51, "symmetry": "B2u", "allowed_in": "infrared", "gruneisen_parameter": 3.0, "slope_cm-1_per_GPa": 5.7, "kinetic_energy_and_motion": "Br 59%, Pb 41%; stretches Pb–Br"}, {"frequency_cm-1": 55, "symmetry": "B1u", "allowed_in": "infrared", "gruneisen_parameter": 3.3, "slope_cm-1_per_GPa": 6.8, "kinetic_energy_and_motion": "Br 59%, Pb 41%; stretches Pb–Br"}, {"frequency_cm-1": 57, "symmetry": "Ag", "allowed_in": "Raman", "gruneisen_parameter": 0.3, "slope_cm-1_per_GPa": 0.7, "kinetic_energy_and_motion": "Pb 85%"}, {"frequency_cm-1": 63, "symmetry": "B2g", "allowed_in": "Raman", "gruneisen_parameter": 0.7, "slope_cm-1_per_GPa": 1.8, "kinetic_energy_and_motion": "Pb 80%, Br 20%"}, {"frequency_cm-1": 68, "symmetry": "B3u", "allowed_in": "infrared", "gruneisen_parameter": 2.9, "slope_cm-1_per_GPa": 7.5, "kinetic_energy_and_motion": "Pb 55%, Br 45%; stretches Pb–Br"}, {"frequency_cm-1": 75, "symmetry": "B2g", "allowed_in": "Raman", "gruneisen_parameter": 2.6, "slope_cm-1_per_GPa": 7.5, "kinetic_energy_and_motion": "Pb 58%, Br 42%"}, {"frequency_cm-1": 76, "symmetry": "Ag", "allowed_in": "Raman", "gruneisen_parameter": 1.9, "slope_cm-1_per_GPa": 5.6, "kinetic_energy_and_motion": "Br 82%, Pb 18%; stretches Pb–Br"}, {"frequency_cm-1": 78, "symmetry": "Au", "allowed_in": "neither Raman nor infrared", "gruneisen_parameter": 2.2, "slope_cm-1_per_GPa": 6.5, "kinetic_energy_and_motion": "Br 89%; stretches Pb–Br"}, {"frequency_cm-1": 84, "symmetry": "B3u", "allowed_in": "infrared", "gruneisen_parameter": 2.2, "slope_cm-1_per_GPa": 6.9, "kinetic_energy_and_motion": "Br 96%; stretches Pb–Br"}, {"frequency_cm-1": 85, "symmetry": "B1u", "allowed_in": "infrared", "gruneisen_parameter": 0.2, "slope_cm-1_per_GPa": 0.7, "kinetic_energy_and_motion": "Br 60%, Pb 40%; stretches Pb–Br"}, {"frequency_cm-1": 86, "symmetry": "B2g", "allowed_in": "Raman", "gruneisen_parameter": 1.5, "slope_cm-1_per_GPa": 4.8, "kinetic_energy_and_motion": "Br 60%, Pb 40%; stretches Pb–Br"}, {"frequency_cm-1": 91, "symmetry": "B1g", "allowed_in": "Raman", "gruneisen_parameter": 0.6, "slope_cm-1_per_GPa": 2.2, "kinetic_energy_and_motion": "Br 100%"}, {"frequency_cm-1": 92, "symmetry": "B3g", "allowed_in": "Raman", "gruneisen_parameter": 1.2, "slope_cm-1_per_GPa": 4.3, "kinetic_energy_and_motion": "Br 99%"}, {"frequency_cm-1": 101, "symmetry": "Au", "allowed_in": "neither Raman nor infrared", "gruneisen_parameter": 1.4, "slope_cm-1_per_GPa": 5.5, "kinetic_energy_and_motion": "Br 97%"}, {"frequency_cm-1": 102, "symmetry": "Ag", "allowed_in": "Raman", "gruneisen_parameter": 0.3, "slope_cm-1_per_GPa": 1.4, "kinetic_energy_and_motion": "Br 97%"}, {"frequency_cm-1": 106, "symmetry": "B3u", "allowed_in": "infrared", "gruneisen_parameter": 0.7, "slope_cm-1_per_GPa": 2.7, "kinetic_energy_and_motion": "Br 80%, Pb 20%"}, {"frequency_cm-1": 109, "symmetry": "B2g", "allowed_in": "Raman", "gruneisen_parameter": 1.1, "slope_cm-1_per_GPa": 4.5, "kinetic_energy_and_motion": "Br 91%; stretches Pb–Br"}, {"frequency_cm-1": 111, "symmetry": "Ag", "allowed_in": "Raman", "gruneisen_parameter": 1.4, "slope_cm-1_per_GPa": 6.0, "kinetic_energy_and_motion": "Br 96%; stretches Pb–Br"}, {"frequency_cm-1": 117, "symmetry": "B2u", "allowed_in": "infrared", "gruneisen_parameter": 1.4, "slope_cm-1_per_GPa": 6.3, "kinetic_energy_and_motion": "Br 98%"}, {"frequency_cm-1": 118, "symmetry": "B1u", "allowed_in": "infrared", "gruneisen_parameter": 1.3, "slope_cm-1_per_GPa": 6.0, "kinetic_energy_and_motion": "Br 99%; stretches Pb–Br"}, {"frequency_cm-1": 120, "symmetry": "B2g", "allowed_in": "Raman", "gruneisen_parameter": 1.5, "slope_cm-1_per_GPa": 6.7, "kinetic_energy_and_motion": "Br 95%"}, {"frequency_cm-1": 122, "symmetry": "B1g", "allowed_in": "Raman", "gruneisen_parameter": 1.8, "slope_cm-1_per_GPa": 8.4, "kinetic_energy_and_motion": "Br 97%; stretches Pb–Br"}, {"frequency_cm-1": 124, "symmetry": "B3g", "allowed_in": "Raman", "gruneisen_parameter": 1.6, "slope_cm-1_per_GPa": 7.6, "kinetic_energy_and_motion": "Br 97%"}, {"frequency_cm-1": 124, "symmetry": "Ag", "allowed_in": "Raman", "gruneisen_parameter": 0.8, "slope_cm-1_per_GPa": 3.6, "kinetic_energy_and_motion": "Br 97%"}, {"frequency_cm-1": 127, "symmetry": "B2g", "allowed_in": "Raman", "gruneisen_parameter": 0.4, "slope_cm-1_per_GPa": 1.8, "kinetic_energy_and_motion": "Br 91%"}, {"frequency_cm-1": 130, "symmetry": "B1u", "allowed_in": "infrared", "gruneisen_parameter": 0.4, "slope_cm-1_per_GPa": 2.1, "kinetic_energy_and_motion": "Br 95%"}, {"frequency_cm-1": 150, "symmetry": "B3u", "allowed_in": "infrared", "gruneisen_parameter": 0.4, "slope_cm-1_per_GPa": 2.0, "kinetic_energy_and_motion": "Br 85%; stretches Pb–Br"}], "bulk_modulus_GPa": 26, "percent_change_of_axes_for_1_percent_of_volume": {"a": 0.42, "b": 0.13, "c": 0.44}}, "ground_state": {"method": "r²SCAN+rVV10", "program": "dft", "energy_above_hull_meV_per_atom": 0, "magnetic_order": "none"}, "notes_on_the_results": {"notes": ["A separate calculation of its harmonic spectrum, by frozen waves, found no imaginary mode at its own wavevectors."]}, "run_times": {"this_property": ["r²SCAN+rVV10 relaxation in a fixed cell, 8 runs (12 atoms, 108 k-points): from 7 s (1 step) to 15 s (4 steps) on 16 vCPUs (AMD EPYC), summing to 88 s.", "r²SCAN+rVV10 finite-difference Γ-point phonons with their ground state, 3 runs (12 atoms, 45 k-points): 36 to 54 s each on 16 vCPUs (Intel Xeon), summing to 2.2 min.", "Together these used 59 vCPU-minutes."]}}